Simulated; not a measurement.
{"formula": "Ru6Cu3Sb8", "space_group": "P-3m1", "property": "Mössbauer parameters", "of": {"nucleus": "99Ru"}, "method": {"name": "r²SCAN", "program": "dft", "known_error": "In our tests its isomer shifts missed 11 measured ones by 0.06 mm/s on average, of a range of 1.9."}, "notes": ["The parameters are for atoms at rest. Velocities are for the γ ray of 89.4 keV. The coupling is eQVzz, for the excited level's tabulated quadrupole moment Q of +231 mb (Stone, IAEA, INDC(NDS)-0833, 2021). A site's number counts its element's sites in the structure's order.", "The hyperfine field rests on the calculated magnetic order, leaves out its orbital and dipolar parts, which can be as large, and isn't given as a value. In our tests on two oxides, with parallel spins, it was 0.9 and 2.9 times the measured one.", "The isomer shift is against Ru metal, from the density at the nucleus by a straight line that is fitted to the measured shifts of 11 sites. Four of those are complex ions, which we calculated in salts of our own choice. We haven't compared this nucleus's calculated couplings with measured ones.", "Spin–orbit coupling is left out, which can move the gradients at and beside Sb. In our tests it moved some heavy elements' by next to nothing, and Bi's in Bi₂Se₃ by over half.", "The gradients are those of the magnetic state, whose order, uneven filling of the orbitals or slight distortion can give a site a gradient or an asymmetry that the structure's symmetry forbids.", "Where the asymmetry is near 1, the signs and Vzz's axis say little."], "caution": "Some of these results are doubtful; see the notes after them.", "values": {"sites": {"Ru1": {"isomer_shift_mm_per_s": -0.55, "quadrupole_coupling_mm_per_s": 0.14, "Vzz_1e21_V_per_m2": 1.76, "asymmetry": 0, "Vzz_axis": "along c", "contact_hyperfine_field_T": null}, "Ru2": {"isomer_shift_mm_per_s": -0.52, "quadrupole_coupling_mm_per_s": 0.27, "Vzz_1e21_V_per_m2": 3.43, "asymmetry": 0, "Vzz_axis": "along c (towards a neighbouring Sb)", "contact_hyperfine_field_T": null}, "Ru3": {"isomer_shift_mm_per_s": -0.56, "quadrupole_coupling_mm_per_s": 0.43, "Vzz_1e21_V_per_m2": 5.51, "asymmetry": 0.99, "contact_hyperfine_field_T": null}}, "mean_isomer_shift_mm_per_s": -0.54}, "structure": {"cell": {"a": 8.238, "c": 5.406}, "sites": [["Ru", "1a", 0, 0, 0], ["Ru", "2d", "1/3", "2/3", 0.1951], ["Ru", "3f", 0.5, 0, 0.5], ["Cu", "3e", 0.5, 0, 0], ["Sb", "2d", "1/3", "2/3", 0.7233], ["Sb", "6i", 0.154, 0.846, 0.2746]], "relaxed_in": "r²SCAN", "starting_structure": "a calculated one from the Open Quantum Materials Database"}, "ground_state": {"method": "r²SCAN", "program": "dft", "energy_above_hull_meV_per_atom": 31, "magnetic_order": "ferromagnetic", "kind_of_order_is_decided_in_this_method": false}, "notes_on_the_results": {"notes": ["At Ru1 the calculation gives a contact hyperfine field of +0.4 T, counted as positive along the crystal's net spin moment.", "At Ru2 the calculation gives a contact hyperfine field of −1.1 T, counted as positive along the crystal's net spin moment.", "At Ru3 the asymmetry is so near 1 that the quadrupole coupling and Vzz have no sign.", "At Ru3 the calculation gives a contact hyperfine field of −2.4 T, counted as positive along the crystal's net spin moment.", "By Löwdin's projections, Ru1's d orbitals hold 7.62 electrons, and dxy + dx²−y² − (dxz + dyz)/2 − dz² is +0.03, with z along the axis of Vzz; Ru2's d orbitals hold 7.65 electrons, and dxy + dx²−y² − (dxz + dyz)/2 − dz² is −0.03, with z along the axis of Vzz; Ru3's d orbitals hold 7.62 electrons, and dxy + dx²−y² − (dxz + dyz)/2 − dz² is −0.10, with z along the axis of Vzz. These counts move charge from anions to cations, so they compare only between sites with like neighbours, and to about 0.03 electron. A positive imbalance makes Vzz more positive, but uneven p orbitals, which aren't counted, often outweigh it.", "The remaining notes are on the crystal's structure and ground state.", "The magnetic order is undecided, since the lowest states are too close to rank with confidence. DFT often gives a metal weak moments that the real one lacks, so this one's may not be real."]}, "run_times": {"this_property": ["r²SCAN single point with electric field gradients, 2 runs (17 atoms, spin-polarised): 95 s (768 k-points) and 1.8 min (288 k-points) on 16 vCPUs.", "r²SCAN single point (17 atoms, 288 k-points, spin-polarised): 2.0 min on 16 vCPUs (Intel Xeon).", "Together these used 87 vCPU-minutes."]}}